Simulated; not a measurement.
{"formula": "La6Ga11TaO28", "space_group": "C2", "property": "refractive index and optical absorption", "method": {"name": "r²SCAN by independent particles, moved to HSE06's gap, without excitons, local fields, phonons or spin–orbit coupling", "program": "dft", "known_error": "In our tests on 54 crystals with direct gaps over 1.2 eV, it missed the refractive index measured below the gap by 3% on average, while Abbe numbers were about a quarter too high, and absorption near the edge was often only half the measured."}, "notes": ["r²SCAN misplaces the f levels of La, so the transitions from or to them are unreliable.", "The onsets share the error of HSE06's gap. In our tests on 35 oxides of early transition metals to which it gave over 4 eV, HSE06's gap was always wider than the measured one, mostly an edge of absorption, by 1.0 eV on average.", "The remaining notes are on the crystal's structure and ground state.", "In a wide-gap oxide of Ti, V, Nb, Ta, Mo or W, the gap in r²SCAN is typically 0 to 15% below the measured edge of absorption, by our tests."], "structure": {"cell": {"a": 17.597, "b": 8.241, "c": 10.247, "beta": 125.65}, "sites": [["La", "2a", 0, 0, 0], ["La", "2b", 0, 0.9848, 0.5], ["La", "4c", 0.21, 0.6292, 0.2107], ["La", "4c", 0.2143, 0.6295, 0.714], ["Ga", "2a", 0, 0.4182, 0], ["Ga", "4c", 0.0039, 0.6563, 0.763], ["Ga", "4c", 0.1187, 0.2953, 0.8743], ["Ga", "4c", 0.1218, 0.3004, 0.3654], ["Ga", "4c", 0.1643, 0.9196, 0.4298], ["Ga", "4c", 0.1687, 0.9154, 0.9347], ["Ta", "2b", 0, 0.4162, 0.5], ["O", "4c", 0.0364, 0.2375, 0.158], ["O", "4c", 0.0418, 0.237, 0.6573], ["O", "4c", 0.0683, 0.5702, 0.6837], ["O", "4c", 0.0696, 0.8007, 0.4119], ["O", "4c", 0.0731, 0.5611, 0.1949], ["O", "4c", 0.0771, 0.8003, 0.9297], ["O", "4c", 0.1104, 0.444, 0.4947], ["O", "4c", 0.1073, 0.4555, 0.9843], ["O", "4c", 0.1541, 0.1189, 0.5002], ["O", "4c", 0.1552, 0.1135, 0.0042], ["O", "4c", 0.1655, 0.9138, 0.7555], ["O", "4c", 0.1683, 0.9206, 0.2581], ["O", "4c", 0.2255, 0.3364, 0.879], ["O", "4c", 0.2311, 0.3372, 0.3817]], "relaxed_in": "r²SCAN", "starting_structure": "a calculated one from the Materials Project"}, "values": {"refractive_index_at_long_wavelengths": 1.91, "electronic_permittivity": 3.64, "refractive_index_at_589_nm": 1.94, "refractive_index_at_589_nm_by_polarisation": {"perpendicular to the bc plane": 1.93, "along b": 1.93, "along c": 1.95}, "birefringence_at_long_wavelengths": 0.023, "birefringence_at_589_nm": 0.024, "abbe_number": 42, "onset_of_direct_absorption_at_1_per_μm_eV": 5.43, "onset_above_band_gap_eV": 0.12, "onset_of_direct_absorption_at_10_per_μm_eV": 5.87, "direct_absorption_at_589_nm_per_μm": 0, "efficiency_of_an_ideal_solar_cell_0.5_μm_thick_by_direct_absorption_percent": 0.0}, "measured": ["Measured on La3Ga5.5Ta0.5O14 (alloy, P321): size of the birefringence 0.0295 (at 589.3 nm, optically positive, prism goniometry)."], "ground_state": {"method": "r²SCAN", "program": "dft", "energy_above_hull_meV_per_atom": 2, "magnetic_order": "none"}, "notes_on_the_results": {"notes": ["Every transition is moved up by 1.06 eV, which makes the least direct gap 5.35 eV, as in HSE06. The band gap in HSE06 is 5.32 eV, and without phonons nothing is absorbed between the two. The calculated cell is nearly 2 copies of a smaller one, whose bands it folds together, so the least direct gap here may be an indirect gap of that smaller cell.", "The transition across r²SCAN's least direct gap, at Γ in this cell's folded zone, is weak: its Kane energy 2|p|²/m is 0.59 eV, as a mean over polarisations. The first transition at that point whose mean Kane energy is 1 eV or more lies 0.08 eV higher.", "The polarisations' onsets lie close together: their spread, from where one reaches 1 per μm to where all do, is 0.07 eV.", "Up to 12 eV, the mean ε₂, smoothed by 0.1 eV, has a peak of 4.3 at 9.0 eV."]}, "run_times": {"this_property": ["HSE06 single point with band energies (46 atoms, 16 k-points, bands at 4 k-points): 54 s on 32 vCPUs (AMD EPYC).", "r²SCAN single point with independent-particle optics (46 atoms, 36 k-points, 404 bands, k·p interpolation between the k-points): 2.4 min on 16 vCPUs (AMD EPYC).", "r²SCAN single point with independent-particle optics (46 atoms, 36 k-points, 1 k-point for the optics, 154 empty bands): 55 s on 16 vCPUs (AMD EPYC).", "Together these used 81 vCPU-minutes."]}}